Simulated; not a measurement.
{"formula": "BaRu2Xe5F22", "space_group": "Fmmm", "property": "band gap and magnetic moments under pressure", "method": {"name": "r²SCAN, from cells of slightly less and more volume with the shape and atoms relaxed, at 0 K", "program": "dft", "known_error": "In our tests of r²SCAN on nine mostly stiff crystals without moments, the gap's dE/d ln V was on average 1.0 eV from the measured one and its dE/dP 7 meV per GPa, though a soft crystal's error per GPa can be many times that, and those tests say nothing of a magnet's slopes."}, "notes": ["The slopes leave out spin–orbit coupling, which can change them.", "The remaining notes are on the crystal's structure and ground state.", "The magnetic orders were compared without spin–orbit coupling, which is strong on Ru, and can change which is lowest.", "r²SCAN can choose the wrong magnetic order, or give one to a crystal that really has none."], "caution": "Some of these results are doubtful; see the notes after them.", "values": {"gap_slope_with_pressure_meV_per_GPa": -44.8, "gap_slope_with_log_volume_eV": 0.79, "least_direct_gap_slope_with_log_volume_eV": 2.83, "log_moment_slope_with_log_volume": 0.0, "hydrostatic_bulk_modulus_GPa": 17.7}, "structure": {"cell": {"a": 12.15, "b": 13.731, "c": 13.65}, "sites": [["Ba", "4a", 0, 0, 0], ["Ru", "8d", 0.25, 0, 0.25], ["Xe", "4b", 0, 0, 0.5], ["Xe", "8c", 0, 0.25, 0.25], ["Xe", "8e", 0.25, 0.25, 0], ["F", "8h", 0, 0.3539, 0], ["F", "16m", 0, 0.1784, 0.121], ["F", "16n", 0.1232, 0, 0.1717], ["F", "16o", 0.1857, 0.1149, 0], ["F", "32p", 0.1862, 0.0961, 0.3279]], "relaxed_in": "r²SCAN", "starting_structure": "a calculated one from the Materials Project"}, "ground_state": {"method": "r²SCAN", "program": "dft", "energy_above_hull_meV_per_atom": 0, "band_gap_eV": 2.07, "band_gap_with_spin_orbit_eV": 2.01, "magnetic_order": "ferromagnetic", "kind_of_order_is_decided_in_this_method": false}, "notes_on_the_results": {"notes": ["With 2% less and more volume (steps of 0.02 in ln V), and the shape and atoms relaxed, in the same magnetic order, the pressure changes by +0.38 and −0.33 GPa, which is a bulk modulus of 17.7 GPa. Each 1% of volume changes a by 0.51%, b by 0.30% and c by 0.19%.", "The r²SCAN gap changes by −16 meV when squeezed and by +15 meV when stretched, so dE/d ln V is 0.79 eV and dE/dP is −44.8 meV per GPa.", "The least direct gap changes by −57 meV when squeezed and by +56 meV when stretched, so its dE/d ln V is 2.83 eV and its dE/dP is −159.7 meV per GPa.", "The integral of the spin density's size, which is 0.21 μB per atom, changes by −0.01% when squeezed and by +0.01% when stretched, so d ln m/d ln V is 0.00. The net moment doesn't change.", "Its elastic constants didn't settle whether the structure is mechanically stable, and these results are for it with its symmetry kept.", "A slope of under 1 eV in the volume is within the method's error, so even its sign is unsure.", "The remaining notes are on the crystal's structure and ground state.", "The magnetic order is undecided, since the lowest states are too close to rank with confidence.", "The gap depends on the order: in r²SCAN and on the same k-points, another state, with opposed spins and no net moment, has a gap that is 0.06 eV wider.", "Without a U, the gap in r²SCAN of a compound with moments on an open d shell can be several times too narrow."]}, "run_times": {"this_property": ["r²SCAN relaxation in a fixed cell, 6 runs (30 atoms, 4×4×4 k-mesh, spin-polarised): from 27 s (1 step) to 52 s (4 steps) on 16 vCPUs (AMD EPYC), summing to 4.1 min.", "r²SCAN single point with band energies, 3 runs (30 atoms, 4×4×4 k-mesh, bands at 35 k-points, spin-polarised): 31 to 33 s each on 16 vCPUs (AMD EPYC), summing to 95 s.", "Together these used 91 vCPU-minutes."]}}